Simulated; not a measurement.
{"formula": "HfSn2", "space_group": "P6_222", "property": "optical response and colour of a metal", "method": {"name": "r²SCAN", "program": "dft", "known_error": "In our tests on 21 metals, its reflectance near 633 nm missed the measured one by 4 percentage points in the median, but by 19 to 28 in copper, TiN and AuAl₂, and in an earlier test by 38 in VN."}, "notes": ["The spectrum is that of independent particles, without local fields or spin–orbit coupling. The free electrons' damping isn't calculated, but taken as 0.1 eV. The transitions between bands are smeared by 0.1 eV, and their lifetimes, which would smooth peaks and dips, are left out.", "A reflectance is a flat surface's at normal incidence, and the colour is that of its mirror reflection in daylight. They and ε are means over polarisations. The film is free-standing and has that mean ε, and the sunlight is AM1.5G. The sphere is far smaller than the wavelength, and a value for a range is a mean over photon energy.", "The lowest plasmon is taken as the first energy at which ε₁ rises through zero with an ε₂ under 2, or under 5 if that zero is sharp. The strongest peak of energy loss can lie far higher. Over 8 eV ε₁ often grazes zero, so the plasmon can be many eV wide, and another zero could have counted. Its energy hasn't been tested against measurement."], "values": {"unscreened_plasma_energy_of_free_electrons_eV": 4.69, "least_unscreened_plasma_energy_over_polarisations_eV": 4.4, "polarisation_of_plasmon_and_onset": "none, as they are those of the mean ε", "lowest_plasmon_eV": 14.94, "interband_onset_eV": null, "reflectance_percent": {"450 nm": 56, "550 nm": 55, "633 nm": 59, "650 nm": 60}, "permittivity_at_633_nm": {"ε1": -0.27, "ε2": 26}, "interband_ε2": {"0.5 eV": 45, "0.75 eV": 26, "1 eV": 34, "1.25 eV": 28, "1.5 eV": 29, "2 eV": 25, "3 eV": 16, "5 eV": 14}, "plasmonic_quality_−ε1/ε2_at_633_nm": 0.01, "colour_CIELAB": {"L*": 80, "a*": 1, "b*": 0, "C*": 1}, "sunlight_absorbed_by_an_opaque_piece_percent": 41, "daylight_through_a_10_nm_film_percent": 18, "width_of_hyperbolic_range_eV": 0.0, "absorption_of_a_small_sphere_in_water_um2_per_um3": {"400 to 700 nm": 12, "700 to 1350 nm": 4.3}, "mean_interband_ε2_from_800_to_2500_nm": 30}, "structure": {"cell": {"a": 5.505, "c": 7.637}, "sites": [["Hf", "3c", 0.5, 0, 0], ["Sn", "6i", 0.1673, 0.3346, 0]], "relaxed_in": "r²SCAN", "starting_structure": "a calculated one from the Materials Project"}, "ground_state": {"method": "r²SCAN", "program": "dft", "energy_above_hull_meV_per_atom": 0, "magnetic_order": "none"}, "notes_on_the_results": {"notes": ["The free electrons' plasma energy is 4.69 eV (4.8 across c and 4.4 along c). The mean ε₁ first rises through zero at 0.91 eV, but with an ε₂ of 35 that is too damped to count as a plasmon. The lowest zero that is sharp, or has little loss, is the plasmon at 14.94 eV.", "The mean ε₂ of the transitions between bands is already over 1 at 0.3 eV, the lowest energy that is looked at, so no onset is given. A clear window, in which it stays under 1 just above the plasmon, is looked for only where the plasmon lies under 5 eV.", "At 633 nm, by axis, ε is −4.7 + 25i across c and 8.5 + 28i along c. Depending on the polarisation, it reflects 61% across c and 55% along c, a contrast of 6 points.", "The absorption of a small sphere of it in water has no strong, clear peak between 0.5 and 5 eV, but rises to 37 μm² per μm³ by 5 eV. The sphere's plasmon needs ε₁ near −3.5 and a small ε₂.", "From 2.37 eV to 3.18 eV, ε₁ is negative for one polarisation and positive for another, and that is the widest of several such stretches. But to count as hyperbolic it has to be larger in size than ε₂ in both, and no such range is 0.05 eV wide. Within that stretch it comes nearest at 2.99 eV, where ε is −2.0 + 14i across c and 2.9 + 20i along c."]}, "run_times": {"this_property": ["r²SCAN single point with independent-particle optics (9 atoms, 384 k-points, 72 empty bands): 58 min on 4 vCPUs (AMD EPYC)."]}}